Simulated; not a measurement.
{"formula": "K2PbBr4", "space_group": "Cmmm", "property": "electric field gradients and quadrupole couplings", "method": {"name": "r²SCAN+rVV10", "program": "dft", "known_error": "In our tests on 74 crystals, 83 quadrupole couplings of various elements lay typically 10% from the measured ones, and within 25% four times in five, though small ones can be far off."}, "notes": ["The gradients are for atoms at rest. Vzz is the tensor's principal value of largest size. A coupling is the size of eQVzz/h, for the isotope's tabulated quadrupole moment Q (Stone, IAEA, INDC(NDS)-0833, 2021). A site's number counts its element's sites in the structure's order.", "Spin–orbit coupling is left out, which can move the gradients at and beside Pb. In our tests it moved some heavy elements' by next to nothing, and Bi's in Bi₂Se₃ by over half.", "We haven't compared a gradient at Pb with measurement, so the known error doesn't cover it.", "The remaining notes are on the crystal's structure and ground state.", "Without spin–orbit coupling, the gap in r²SCAN+rVV10 of a halide of Tl or Pb is typically about 10% too narrow.", "With spin–orbit coupling a gap in r²SCAN+rVV10 is usually too narrow, so it needn't be nearer the real one than the gap without."], "values": {"sites": {"K": {"Vzz_1e21_V_per_m2": -0.62, "asymmetry": 0.46, "isotope": "39K", "quadrupole_coupling_size_MHz": 0.908, "highest_NQR_line_MHz": 0.469}, "Pb": {"Vzz_1e21_V_per_m2": 5.19, "asymmetry": 0.47}, "Br1": {"Vzz_1e21_V_per_m2": -8.15, "asymmetry": 0.48, "Vzz_axis": "along b (towards a neighbouring K)", "isotope": "79Br", "quadrupole_coupling_size_MHz": 60.8, "highest_NQR_line_MHz": 31.6}, "Br2": {"Vzz_1e21_V_per_m2": 8.24, "asymmetry": 0.23, "Vzz_axis": "along b (towards a neighbouring Pb)", "isotope": "79Br", "quadrupole_coupling_size_MHz": 61.5, "highest_NQR_line_MHz": 31.0}}}, "structure": {"cell": {"a": 9.329, "b": 13.027, "c": 4.489}, "sites": [["K", "4e", 0.25, 0.25, 0], ["Pb", "2c", 0.5, 0, 0.5], ["Br", "4g", 0.2775, 0, 0], ["Br", "4j", 0, 0.2677, 0.5]], "relaxed_in": "r²SCAN+rVV10", "starting_structure": "a calculated one from the Alexandria database"}, "ground_state": {"method": "r²SCAN+rVV10", "program": "dft", "energy_above_hull_meV_per_atom": 29, "magnetic_order": "none"}, "notes_on_the_results": {"notes": ["By Löwdin's projections, Br1's p orbital along the axis of Vzz holds 1.92 electrons, and the two across it 1.80 each on average; Br2's p orbital along the axis of Vzz holds 1.80 electrons, and the two across it 1.93 each on average. These counts move charge from anions to cations, so they compare only between sites with like neighbours, and to about 0.03 electron. In our tests an imbalance of under 0.2 electron followed the gradient poorly.", "The remaining notes are on the crystal's structure and ground state.", "Another structure of this formula, one built by analogy with a form of K₂PbCl₄, in space group Pbam, lies 25 meV per atom below the crystal."]}, "run_times": {"this_property": ["r²SCAN+rVV10 single point with electric field gradients (7 atoms, 144 k-points): 22 s on 4 vCPUs (Intel Xeon).", "r²SCAN+rVV10 single point (7 atoms, 144 k-points): 26 s on 4 vCPUs (Intel Xeon).", "Together these used 3.2 vCPU-minutes."]}}